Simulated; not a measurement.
{"material": "amorphous SiO₂/largely crystalline HfO₂ with an oxide layer of 75% Mg and 25% Zr", "family": "dipole layers between amorphous silica and largely crystalline hafnia", "design": {"dopant": "Zr", "codopant": "Mg", "share": 75}, "added_cations_1e14_per_cm2": {"Mg": 5.44, "Zr": 1.81}, "method": "Learned potentials made this structure. NEP89 quenched the two films, and PET-MAD relaxed them, and then, with every mass set to 25 u, melted the middle of the stack at 5000 K, held it at 3200 K for 4.5 ps, cooled it to 1400 K in 9 ps and then to 100 K, and relaxed it. r²SCAN at 500 eV (PAW, Γ point, dipole correction) then relaxed it for up to 12 steps, towards 0.12 eV/Å. Atoms tagged 0 stayed where the potentials put them, and those tagged 2 moved as one body. The undoped stacks' and crystalline oxides' values were calculated beforehand in the DFT code, with the same PAW files. A threshold shift is the vacuum step of a blank, which is the same stack with a layer of HfO₂, less this stack's.", "check_against_measurements": "This method missed its check: for six elements, differences between mean shifts were 0.32 V off, where 0.25 was allowed and predicting no change gives 0.44. That supports a large change's direction, and not its size. The other quantities are unchecked. No measured shift was compared for Zr.", "limits": "There is no silicon channel, gate metal or fixed charge, and the layer was put at the interface by hand. The potentials have no explicit long-range electrostatics. PET-MAD's energies favour large dipoles more than r²SCAN's do, so it probably exaggerates differences between layers. The slab's free faces can set its gap. The melt's height is fixed by an assumed volume for each oxide, which the added thickness mostly repeats.", "note": "This is one small glass. Its step scatters from glass to glass by 0.6 to 1.2 V, depending on the layer, so only the mean of many is a prediction. A state's shares are as the DFT code divides it among the atoms, and another division would give other shares.", "zero_of_the_shifts": "The blank only adds HfO₂ to HfO₂, which should shift nothing, yet its vacuum step lies 0.26 ± 0.05 V from that of the stack with no layer, for an unknown cause. So the zero of these shifts is unsure by about that much, and those from the blank were mostly more negative than the measured ones. This layer's mean shift is negative from the blank and positive from the stack with no layer, so the calculation doesn't show which way it moves a threshold.", "threshold_shift_of_all_cells_V": {"mean": -0.155, "standard_error": 0.074, "cells": 128, "mean_from_the_stack_with_no_layer": 0.11}, "r2SCAN": {"vacuum_step_hafnia_less_silica_eV": -1.536, "slab_gap_eV": 4.032, "highest_filled_state_shares": {"Si": 0.04, "O": 0.95, "Hf": 0.0, "Mg": 0.01, "Zr": 0.0}, "lowest_empty_state_shares": {"Si": 0.02, "O": 0.38, "Hf": 0.05, "Mg": 0.02, "Zr": 0.53}, "threshold_shift_V": 0.117, "largest_force_left_eV_per_angstrom": 0.109, "dopants": {"Mg": {"effective_coordination_number": 4.13, "oxygen_bond_angstrom": 2.022, "share_of_its_oxygens_on_Si": 0.62, "share_of_its_oxygens_on_Hf": 0.57}, "Zr": {"effective_coordination_number": 4.4, "oxygen_bond_angstrom": 2.027, "share_of_its_oxygens_on_Si": 0.45, "share_of_its_oxygens_on_Hf": 0.64}}, "Si_O_Si_bridges": 38, "oxygens_on_one_Si": 20, "O_O_bonds": 0}, "structure_from_the_learned_potentials": {"cell_angstrom": [10.5, 10.5, 28.0], "elements": "Si O O Si Si Si Si O O Si Si O Si O O O O O O Si O O Si O O O O Si O Si O Si O O O O O O Si O O O Si O Si O Si Si O Si O Si Si O O Si O O O O O O O Si O Si O O O O O O O O O Hf Hf Hf O O O Hf O Hf O Hf O Hf Hf Hf O O O Hf O O Hf Hf O O Hf Hf O O O Hf O O Hf O O Hf O O O O O Hf Hf O O Hf O O Hf O O Hf Hf O O O O O O O O O O O Hf O O O Mg O Zr O O O O O Zr Mg Mg O O O Mg Mg O Mg", "tags": "000110000011010101110110011001011111011101001111100011011110010010101010121212222212222122112112112121211122111211212122112212222111211211211122111111111111111111", "positions_angstrom": [[0.76, 0.581, 5.746], [4.452, 4.374, 7.912], [8.65, 3.185, 6.635], [1.335, 1.839, 14.387], [9.601, 5.29, 10.204], [4.683, 7.5, 6.445], [5.706, 1.906, 5.838], [0.191, 9.733, 6.453], [2.17, 0.05, 5.093], [8.631, 1.666, 6.046], [7.299, 6.801, 10.701], [3.761, 7.981, 10.475], [9.533, 9.768, 7.595], [4.492, 1.202, 11.578], [4.379, 6.017, 5.832], [7.114, 0.85, 11.362], [1.183, 1.844, 6.671], [9.636, 1.169, 12.226], [8.098, 5.372, 10.81], [6.36, 0.272, 14.958], [5.341, 3.475, 5.574], [5.615, 10.369, 9.461], [2.822, 7.229, 14.153], [3.704, 10.429, 7.348], [3.813, 7.754, 7.801], [4.027, 7.549, 13.094], [10.478, 4.618, 11.435], [9.352, 4.511, 7.239], [2.787, 3.875, 5.935], [7.822, 6.261, 15.204], [4.206, 8.718, 5.455], [5.681, 0.176, 11.072], [10.098, 9.627, 9.126], [7.278, 0.069, 16.325], [5.805, 1.766, 15.225], [7.622, 0.302, 13.852], [7.197, 1.58, 5.296], [5.507, 9.289, 11.866], [3.268, 4.28, 9.065], [4.322, 3.822, 13.964], [8.646, 0.603, 7.288], [3.548, 3.574, 10.517], [1.56, 3.396, 6.882], [2.054, 3.38, 8.428], [3.029, 7.398, 9.162], [5.821, 6.646, 11.388], [0.222, 8.315, 9.922], [3.315, 1.946, 10.703], [1.627, 8.163, 9.126], [7.62, 7.162, 7.594], [9.89, 1.242, 5.053], [4.726, 0.668, 8.378], [4.79, 7.844, 11.699], [1.819, 1.546, 11.166], [8.622, 8.436, 7.591], [8.052, 1.396, 12.563], [7.063, 6.964, 9.09], [3.607, 1.442, 9.213], [2.619, 8.588, 15.018], [9.582, 4.357, 8.835], [0.354, 4.46, 6.604], [10.096, 6.792, 9.8], [4.675, 0.869, 5.119], [4.265, 4.461, 6.288], [8.095, 7.956, 11.418], [3.661, 10.243, 5.723], [2.803, 5.802, 9.343], [8.454, 5.859, 7.01], [0.331, 8.734, 11.48], [5.608, 1.663, 7.455], [5.143, 9.722, 14.768], [6.298, 7.531, 6.707], [0.092, 6.896, 17.375], [6.646, 1.61, 22.945], [10.218, 8.63, 19.335], [5.208, 1.609, 21.419], [6.086, 1.673, 17.443], [10.463, 5.105, 21.415], [6.32, 10.358, 21.132], [9.09, 5.103, 22.883], [3.794, 6.865, 20.94], [10.458, 1.609, 21.416], [9.143, 5.921, 14.244], [5.205, 8.61, 21.425], [3.792, 10.362, 20.937], [7.793, 10.358, 22.517], [9.052, 3.349, 20.932], [3.959, 6.988, 18.797], [7.796, 6.857, 22.517], [7.796, 3.354, 22.515], [9.948, 9.135, 14.315], [1.804, 0.42, 13.748], [3.834, 8.614, 22.897], [0.823, 5.032, 17.525], [7.282, 3.296, 17.314], [9.046, 6.859, 20.933], [3.506, 10.235, 18.782], [8.693, 10.09, 18.915], [1.394, 8.61, 22.944], [10.234, 5.045, 19.278], [2.543, 6.859, 22.522], [8.715, 3.275, 18.829], [6.329, 3.357, 21.124], [4.497, 0.255, 17.095], [1.243, 4.79, 15.427], [3.561, 3.4, 18.837], [1.079, 3.357, 21.124], [6.651, 5.105, 22.945], [0.888, 1.64, 17.66], [4.983, 1.81, 19.177], [1.516, 6.62, 13.401], [2.545, 3.357, 22.518], [1.954, 10.425, 17.007], [2.425, 1.509, 19.041], [1.072, 6.859, 21.131], [2.583, 8.432, 18.479], [1.07, 10.36, 21.131], [8.978, 6.864, 18.729], [2.541, 10.36, 22.521], [9.086, 8.609, 22.887], [7.714, 5.146, 19.037], [3.229, 10.442, 15.407], [3.836, 1.61, 22.893], [3.801, 3.356, 20.936], [6.369, 5.131, 17.511], [6.321, 6.86, 21.134], [1.399, 5.106, 22.944], [10.457, 8.61, 21.417], [5.212, 5.106, 21.42], [7.734, 8.436, 18.665], [4.727, 3.598, 17.089], [2.088, 3.303, 17.414], [9.042, 10.36, 20.93], [5.001, 5.055, 19.257], [2.573, 5.434, 18.476], [6.646, 8.608, 22.947], [10.171, 1.584, 19.272], [9.896, 10.222, 17.266], [1.393, 1.612, 22.946], [7.626, 1.335, 18.767], [0.339, 5.076, 13.675], [10.071, 3.331, 17.374], [3.84, 5.108, 22.889], [9.086, 1.604, 22.89], [0.856, 8.702, 17.64], [0.091, 1.544, 15.42], [3.387, 4.151, 15.499], [4.907, 8.742, 19.355], [8.105, 6.24, 16.838], [5.202, 6.81, 17.213], [2.67, 2.053, 15.298], [7.178, 7.639, 14.728], [9.254, 10.483, 15.367], [5.313, 7.591, 15.314], [0.832, 10.488, 12.083], [0.933, 3.074, 13.416], [3.566, 6.23, 15.19], [7.719, 2.839, 13.102], [6.224, 3.48, 14.137], [9.329, 8.136, 12.803], [6.653, 5.089, 15.255], [0.296, 2.689, 11.563]]}, "structure_after_r2SCAN": {"cell_angstrom": [10.5, 10.5, 28.0], "elements": "Si O O Si Si Si Si O O Si Si O Si O O O O O O Si O O Si O O O O Si O Si O Si O O O O O O Si O O O Si O Si O Si Si O Si O Si Si O O Si O O O O O O O Si O Si O O O O O O O O O Hf Hf Hf O O O Hf O Hf O Hf O Hf Hf Hf O O O Hf O O Hf Hf O O Hf Hf O O O Hf O O Hf O O Hf O O O O O Hf Hf O O Hf O O Hf O O Hf Hf O O O O O O O O O O O Hf O O O Mg O Zr O O O O O Zr Mg Mg O O O Mg Mg O Mg", "tags": "000110000011010101110110011001011111011101001111100011011110010010101010121212222212222122112112112121211122111211212122112212222111211211211122111111111111111111", "positions_angstrom": [[0.76, 0.581, 5.746], [4.452, 4.374, 7.912], [8.65, 3.185, 6.635], [1.748, 2.166, 14.12], [9.753, 5.39, 10.117], [4.683, 7.5, 6.445], [5.706, 1.906, 5.838], [0.191, 9.733, 6.453], [2.17, 0.05, 5.093], [8.631, 1.666, 6.046], [7.47, 6.89, 10.656], [3.952, 7.886, 10.538], [9.533, 9.768, 7.595], [4.688, 1.276, 11.523], [4.379, 6.017, 5.832], [7.295, 0.963, 11.139], [1.183, 1.844, 6.671], [9.837, 1.399, 12.029], [8.32, 5.512, 10.857], [6.696, 0.669, 14.742], [5.341, 3.475, 5.574], [5.655, 10.357, 9.406], [3.139, 7.504, 14.165], [3.704, 10.429, 7.348], [3.813, 7.754, 7.801], [4.495, 7.722, 13.242], [10.762, 4.772, 11.252], [9.352, 4.511, 7.239], [2.787, 3.875, 5.935], [8.286, 6.576, 14.89], [4.206, 8.718, 5.455], [5.86, 0.25, 10.973], [10.155, 9.664, 9.091], [7.662, 0.511, 16.074], [6.163, 2.174, 14.948], [7.899, 0.597, 13.607], [7.197, 1.58, 5.296], [5.726, 9.374, 11.787], [3.272, 4.299, 9.059], [4.66, 4.313, 13.667], [8.646, 0.603, 7.288], [3.579, 3.602, 10.508], [1.56, 3.396, 6.882], [2.054, 3.38, 8.428], [3.115, 7.417, 9.22], [6.073, 6.694, 11.485], [0.289, 8.392, 9.92], [3.437, 1.964, 10.702], [1.779, 8.284, 9.276], [7.62, 7.162, 7.594], [9.89, 1.242, 5.053], [4.726, 0.668, 8.378], [5.047, 7.907, 11.707], [1.97, 1.502, 11.142], [8.622, 8.436, 7.591], [8.25, 1.627, 12.272], [7.066, 6.905, 9.077], [3.659, 1.485, 9.201], [2.914, 8.925, 14.91], [9.582, 4.357, 8.835], [0.354, 4.46, 6.604], [10.203, 6.87, 9.617], [4.675, 0.869, 5.119], [4.265, 4.461, 6.288], [8.229, 8.159, 11.185], [3.661, 10.243, 5.723], [2.81, 5.823, 9.347], [8.454, 5.859, 7.01], [0.339, 8.779, 11.479], [5.608, 1.663, 7.455], [5.523, 10.067, 14.576], [6.298, 7.531, 6.707], [0.543, 7.31, 17.039], [7.12, 2.056, 22.636], [10.688, 9.072, 19.014], [5.682, 2.054, 21.11], [6.516, 2.12, 17.177], [10.938, 5.55, 21.106], [6.794, 10.803, 20.824], [9.565, 5.549, 22.574], [4.268, 7.31, 20.631], [10.932, 2.054, 21.108], [9.579, 6.185, 13.952], [5.68, 9.056, 21.116], [4.266, 10.808, 20.628], [8.267, 10.803, 22.208], [9.526, 3.794, 20.623], [4.429, 7.42, 18.464], [8.27, 7.302, 22.209], [8.271, 3.799, 22.206], [10.253, 9.636, 13.97], [2.138, 0.667, 13.623], [4.309, 9.06, 22.588], [1.297, 5.464, 17.227], [7.73, 3.73, 17.015], [9.52, 7.304, 20.624], [3.936, 10.655, 18.509], [9.151, 10.52, 18.61], [1.868, 9.055, 22.636], [10.702, 5.5, 18.968], [3.017, 7.304, 22.213], [9.158, 3.713, 18.53], [6.803, 3.803, 20.815], [4.912, 0.699, 16.841], [1.575, 5.005, 15.129], [4.007, 3.844, 18.559], [1.554, 3.802, 20.815], [7.126, 5.55, 22.636], [1.34, 2.078, 17.391], [5.45, 2.253, 18.908], [1.968, 6.909, 13.224], [3.019, 3.802, 22.21], [2.371, 10.844, 16.797], [2.877, 1.956, 18.772], [1.546, 7.304, 20.822], [3.039, 8.835, 18.16], [1.544, 10.805, 20.822], [9.442, 7.296, 18.413], [3.015, 10.805, 22.212], [9.561, 9.054, 22.579], [8.175, 5.593, 18.725], [3.604, 10.783, 15.186], [4.31, 2.055, 22.585], [4.276, 3.801, 20.627], [6.804, 5.557, 17.213], [6.795, 7.305, 20.825], [1.874, 5.552, 22.636], [10.931, 9.055, 21.108], [5.686, 5.552, 21.112], [8.201, 8.861, 18.355], [5.171, 4.001, 16.815], [2.547, 3.719, 17.131], [9.517, 10.805, 20.622], [5.48, 5.505, 18.943], [3.024, 5.832, 18.257], [7.121, 9.053, 22.639], [10.62, 1.999, 18.976], [10.304, 10.629, 16.93], [1.868, 2.058, 22.637], [8.086, 1.772, 18.467], [0.775, 5.36, 13.356], [10.525, 3.77, 17.11], [4.314, 5.553, 22.581], [9.56, 2.049, 22.581], [1.31, 9.112, 17.299], [0.5, 1.987, 15.171], [3.754, 4.457, 15.256], [5.357, 9.172, 19.044], [8.546, 6.654, 16.507], [5.69, 7.26, 16.868], [3.102, 2.379, 15.007], [7.742, 7.978, 14.3], [9.62, 10.981, 15.078], [5.841, 7.998, 14.944], [0.893, 10.496, 12.189], [1.371, 3.345, 13.094], [3.69, 6.516, 15.312], [7.897, 3.091, 12.717], [6.541, 3.899, 13.783], [9.204, 8.436, 12.783], [7.052, 5.492, 14.937], [0.565, 2.814, 11.332]]}, "run_times": ["melt and quench of 2 cells with the learned potential PET-MAD, 64 runs (162 atoms): 2,016 to 4,498 s each on 4 vCPUs (AMD EPYC, Intel Xeon).", "r²SCAN relaxation, 128 runs (162 atoms): 100 to 1,011 s each on 16 vCPUs (AMD EPYC, Intel Xeon).", "HSE06 single point, 4 runs (162 atoms): 415 to 846 s each on 16 vCPUs (AMD EPYC, Intel Xeon)."]}